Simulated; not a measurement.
{"formula": "Ba2(BO3)Br", "space_group": "P-3m1", "property": "point defect", "of": {"defect": "N on O's site"}, "method": {"name": "DD-RSH-CAM supercell at one k-point, with the atoms held where r²SCAN left them after a search in PBEsol, and corrected for its size", "program": "VASP 6.6.1, with our DFT code for the band gap and the permittivities, and pydefect 0.10.1 for the correction", "known_error": "Four deep acceptors' levels were 0.4 to 1.2 eV deeper than measured."}, "notes": ["Charges from +1 to −1 were calculated, in a supercell of 56 atoms whose images lie 11.1 Å apart. There, at one mean-value k-point, away from Γ, VASP relaxed eleven defect structures with PBEsol, and then, with r²SCAN, the best at each charge that the defect held. A relaxation stops, often at its first step in the second functional, once it is predicted to gain under 4 meV more in the first or 8 meV in the second, and that gain is counted. One that runs out of steps may have up to 50 meV left. The size correction (after Kumagai and Oba) uses a static permittivity of 7.5 to 9.5 by axis.", "Each charge's spin was chosen at a k-point that splits degenerate levels, and in PBEsol unless another came close there, so a higher one may be the true one. Only the nearest neighbours are listed, so longer bonds may be left out.", "In our tests on nine oxides of Zn, Cd or main-group metals, DD-RSH-CAM's gap was always wider than the measured one, by 0.7 eV on average. So this gap may be too wide, and levels may lie nearer one edge or both than is given.", "The remaining notes are on the crystal's structure and ground state.", "The gap in r²SCAN is typically 20 to 30% too narrow, by our tests."], "caution": "Some of these results are doubtful; see the notes after them.", "values": {"host_band_gap_eV": 6.88, "stable_charges": [1, 0, -1], "transition_levels": [{"charges": "+1/0", "above_valence_band_eV": 2.55, "below_conduction_band_eV": 4.32}, {"charges": "0/-1", "above_valence_band_eV": 4.43, "below_conduction_band_eV": 2.45}]}, "structure": {"cell": {"a": 5.527, "c": 11.089}, "sites": [["Ba", "2d", "1/3", "2/3", 0.0733], ["Ba", "2d", "1/3", "2/3", 0.7019], ["B", "2c", 0, 0, 0.1322], ["O", "6i", 0.1449, 0.8551, 0.8681], ["Br", "2d", "1/3", "2/3", 0.3874]], "relaxed_in": "r²SCAN", "starting_structure": "a calculated one from the Open Quantum Materials Database"}, "ground_state": {"method": "r²SCAN", "program": "our DFT code", "energy_above_hull_meV_per_atom": 0, "magnetic_order": "none"}, "notes_on_the_results": {"notes": ["VASP then ran DD-RSH-CAM on three of the defect's structures and on the perfect cell, with the atoms held. Those are the states that were stable in r²SCAN or might become so, and the hybrid hasn't tested any other charge. The valence-band top is the perfect cell's highest level, moved by r²SCAN's step from its k-point to the true top, and the gap of 6.9 eV is DD-RSH-CAM's by our DFT code. DD-RSH-CAM's share of exact exchange falls from 100% at short range to 32% at long range, which is the inverse of the crystal's electronic permittivity, and is half way between at 0.4 Å.", "As the Fermi level rises through the gap, the defect's charge goes from +1 to 0, then −1. (+1/0) lies 2.55 eV above the valence-band top and 4.32 eV below the conduction-band bottom. (0/−1) lies 4.43 eV above the valence-band top and 2.45 eV below the conduction-band bottom.", "Counting from the valence-band top, the study from r²SCAN's energies, in HSE06's gap of 4.9 eV, has (+1/0) at 0.88 eV; (0/−1) at 2.71 eV. That puts (+1/0) 4.01 eV and (0/−1) 2.17 eV below HSE06's conduction-band bottom.", "At a charge of −1, it has 1 B at 1.41 Å, where O had 1 B at 1.39 Å. At a charge of 0, with one unpaired electron and 79% of the atoms' spin on one N, it has 1 B at 1.43 Å, where O had 1 B at 1.39 Å. At a charge of +1, with two unpaired electrons and 80% of the atoms' spin on one N, it has 1 B at 1.49 Å, where O had 1 B at 1.39 Å.", "At a charge of +1, DD-RSH-CAM leaves a force of 1.6 eV/Å, net of any in the perfect cell, on an atom, so that state might gain up to some tenths of an eV by relaxing."]}, "run_times": {"this_property": ["Our DFT code, r²SCAN DFPT permittivity and Born charges with their ground state (14 atoms, 36 k-points, further k-points of its own for the field's response): 12 s on 16 vCPUs (AMD EPYC).", "Our DFT code, RPA@r²SCAN dielectric matrix at one q-point with its ground state (14 atoms, 4 k-points, 1,224 empty bands, 150 eV screening cutoff): 26 s on 16 vCPUs (Intel Xeon).", "Our DFT code, DD-RSH-CAM single point (14 atoms, 36 k-points): 50 s on 16 vCPUs (Intel Xeon).", "Our DFT code, DD-RSH-CAM's screened stand-in single point with band energies (14 atoms, 36 k-points, bands at 1 k-point): 41 s on 16 vCPUs (Intel Xeon).", "Our DFT code, r²SCAN single point (14 atoms, 36 k-points): 6 s on 4 vCPUs (Intel Xeon).", "Our DFT code, HSE06 single point with band energies (14 atoms, 36 k-points, bands at 1 k-point): 27 s on 16 vCPUs (Intel Xeon).", "Our DFT code, r²SCAN single point with band energies (14 atoms, 81 k-points, bands at 4 k-points): 6 s on 4 vCPUs (Intel Xeon).", "Our DFT code, r²SCAN DFPT Γ-point phonons, permittivity and Born charges with their ground state (14 atoms, 36 k-points, further k-points of its own for the field's response): 22 s on 16 vCPUs (AMD EPYC).", "pydefect, finite-size charge corrections, 12 runs: 2 to 3 s each on 4 vCPUs, summing to 30 s.", "Its runs, timed or not, include those on the perfect crystal, and the semilocal search for the defect's structures."]}}